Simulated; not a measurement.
{"formula": "MgZnSe2", "space_group": "Pmn2_1", "property": "point defect", "of": {"defect": "Se vacancy", "site": ["Se", "2a", 0, 0.3832, 0.264]}, "method": {"name": "DD-RSH-CAM supercell at one k-point, with the atoms held where r²SCAN+rVV10 left them after a search in PBEsol, and corrected for its size", "program": "VASP 6.6.1, with our DFT code for the band gap and the permittivities, and pydefect 0.10.1 for the correction", "known_error": "Seven anion vacancies' levels were 0.2 eV from measured ones on average."}, "notes": ["Charges from +2 to −2 were calculated, in a supercell of 48 atoms whose images lie 10.0 Å apart. There, at one mean-value k-point, away from Γ, VASP relaxed 14 defect structures with PBEsol, and then, with r²SCAN+rVV10, the best at each charge that the defect held. A relaxation stops, often at its first step in the second functional, once it is predicted to gain under 4 meV more in the first or 8 meV in the second, and that gain is counted. One that runs out of steps may have up to 50 meV left. The size correction (after Kumagai and Oba) uses a static permittivity of 7.8 to 8.0 by axis. Of two sites it is on the one that is lowest at a charge of +2, by 0.24 eV in PBEsol. Its other charges were started only there, and on another site its levels may differ.", "Only the nearest neighbours are listed, so longer bonds may be left out.", "The remaining notes are on the crystal's structure and ground state.", "The gap in r²SCAN+rVV10 is typically 20 to 30% too narrow, by our tests."], "caution": "Some of these results are doubtful; see the notes after them.", "values": {"host_band_gap_eV": 3.77, "stable_charges": [2, 0, -1, -2], "transition_levels": [{"charges": "+2/0", "above_valence_band_eV": 2.21, "below_conduction_band_eV": 1.56}, {"charges": "0/-1", "above_valence_band_eV": 3.4, "below_conduction_band_eV": 0.38}, {"charges": "-1/-2", "above_valence_band_eV": 3.47, "below_conduction_band_eV": 0.31}]}, "structure": {"cell": {"a": 4.08, "b": 8.203, "c": 5.783}, "sites": [["Mg", "2a", 0, 0.1315, 0], ["Zn", "2a", 0, 0.6188, 0.004], ["Se", "2a", 0, 0.3832, 0.264], ["Se", "2a", 0, 0.8679, 0.2374]], "relaxed_in": "r²SCAN+rVV10", "starting_structure": "a calculated one from the Alexandria database"}, "ground_state": {"method": "r²SCAN+rVV10", "program": "our DFT code", "energy_above_hull_meV_per_atom": 25, "magnetic_order": "none"}, "notes_on_the_results": {"notes": ["VASP then ran DD-RSH-CAM on five of the defect's structures and on the perfect cell, with the atoms held. Those are the states that were stable in r²SCAN or might become so, and the hybrid hasn't tested any other charge. The valence-band top is the perfect cell's highest level, moved by r²SCAN's step from its k-point to the true top, and the gap of 3.8 eV is DD-RSH-CAM's by our DFT code. DD-RSH-CAM's share of exact exchange falls from 100% at short range to 19% at long range, which is the inverse of the crystal's electronic permittivity, and is half way between at 0.4 Å.", "As the Fermi level rises through the gap, the defect's charge goes from +2 to 0, then −1, then −2. (+2/0) lies 2.21 eV above the valence-band top and 1.56 eV below the conduction-band bottom. It takes more than one electron at once (negative U), and there the charge +1 lies 0.24 eV higher. (0/−1) lies 3.40 eV above the valence-band top and 0.38 eV below the conduction-band bottom. (−1/−2) lies 3.47 eV above the valence-band top and 0.31 eV below the conduction-band bottom.", "Counting from the valence-band top, the study from r²SCAN+rVV10's energies, in HSE06's gap of 3.0 eV, has (+2/0) at 1.55 eV; (0/−2) at 2.76 eV. That puts (+2/0) 1.43 eV and (0/−2) 0.22 eV below HSE06's conduction-band bottom.", "At a charge of +2, its 3 nearest Zn (at first 2.46 Å away) move about 0.6 Å outwards, and its nearest Mg (at first 2.57 Å away) moves about 0.5 Å outwards. At a charge of 0, its 3 nearest Zn (at first 2.46 Å away) move by up to 0.6 Å outwards and 0.7 Å inwards, and its nearest Mg (at first 2.57 Å away) moves about 0.3 Å inwards. At a charge of −1, with one unpaired electron and 44% of the atoms' spin on two Zn, its 3 nearest Zn (at first 2.46 Å away) move by 0.4 to 0.8 Å inwards, and its nearest Mg (at first 2.57 Å away) moves about 0.45 Å inwards. At a charge of −2, one Zn atom nearby moves 1.1 Å towards the site, and then has 1 Zn at 2.43 Å and 2 Se at 2.58 to 2.65 Å, while 2 other Zn atoms move 0.5 to 0.9 Å.", "The charge −1 is stable by only 0.04 eV, which is within this method's error, so it may not be stable at all.", "Another form of this crystal is 1 meV per atom lower, so this one may be unstable to a distortion that this supercell can't hold."]}, "run_times": {"this_property": ["Our DFT code, r²SCAN DFPT permittivity and Born charges with their ground state (8 atoms, 80 k-points, 350-point k-mesh for the density and further k-points of its own for the field's response): 69 s on 16 vCPUs (Intel Xeon).", "Our DFT code, RPA@r²SCAN dielectric matrix at one q-point with its ground state (8 atoms, 4 k-points, 807 empty bands, 150 eV screening cutoff): 28 s on 16 vCPUs (Intel Xeon).", "Our DFT code, DD-RSH-CAM single point (8 atoms, 64 k-points): 44 s on 16 vCPUs (Intel Xeon).", "Our DFT code, r²SCAN single point, 2 runs (8 atoms): 10 s (48 k-points) and 13 s (210 k-points) on 4 vCPUs.", "Our DFT code, r²SCAN single point with band energies, 3 runs (8 atoms): from 6 s (48 k-points, bands at 4 k-points) to 13 s (48 k-points, bands at 87 k-points) on 4 vCPUs (AMD EPYC), summing to 26 s.", "Our DFT code, HSE06 single point (8 atoms, 64 k-points): 44 s on 16 vCPUs (Intel Xeon).", "Our DFT code, r²SCAN DFPT Γ-point phonons, permittivity and Born charges with their ground state (8 atoms, 80 k-points, 350-point k-mesh for the density and further k-points of its own for the field's response): 2.2 min on 4 vCPUs (AMD EPYC 9R45).", "pydefect, finite-size charge corrections, 19 runs: 2 to 3 s each on 4 vCPUs, summing to 44 s.", "Its runs, timed or not, include those on the perfect crystal, and the semilocal search for the defect's structures."]}}